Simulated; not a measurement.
{"formula": "PbSnTe2", "space_group": "R3m", "property": "Raman spectrum", "method": {"name": "harmonic modes at Γ, from force constants by displacements in r²SCAN+rVV10, and Born charges and Raman tensors by perturbation theory in r²SCAN, with Placzek's formula for a powder's areas at 532 nm and 300 K, off resonance", "program": "The DFT code, with our own scripts for the modes, their symmetries and their areas", "known_error": "In our tests on 40 insulators, half of 110 measured Raman lines were met within 1.4%, and nine in ten within 7%; the line of largest area was the one that is measured strongest in 8 of 10 crystals (whose spectra we took from memory), and no efficiency was set against a measured one."}, "notes": ["Strongest means of largest area. Widths aren't calculated, and a narrow line may stand taller.", "Only a few kinds of bond are examined in naming a mode's motion, so it may also stretch others.", "The vibrations are calculated without spin–orbit coupling, which can shift them with such heavy atoms.", "The remaining notes are on the crystal's structure and ground state.", "Without spin–orbit coupling, the gap in r²SCAN+rVV10 of a compound of Pb, Bi or Po can be far wider than the real one, as it is in PbTe and Bi₂Te₃.", "With spin–orbit coupling a gap in r²SCAN+rVV10 is usually too narrow, so it needn't be nearer the real one than the gap without."], "caution": "Some of these results are doubtful; see the notes after them.", "structure": {"cell": {"a": 4.42, "c": 24.235}, "sites": [["Pb", "3a", 0, 0, 0], ["Sn", "3a", 0, 0, 0.172], ["Te", "3a", 0, 0, 0.5937], ["Te", "3a", 0, 0, 0.7713]], "relaxed_in": "r²SCAN+rVV10", "starting_structure": "a calculated one from the Alexandria database"}, "values": {"lines_allowed_by_symmetry": 6, "strongest_line_cm-1": 72, "strongest_line_percent_of_area": 28, "strongest_line_efficiency_1e-9_per_cm_per_sr": 110000, "total_efficiency_1e-9_per_cm_per_sr": 400000, "lines": [{"frequency_cm-1": 46, "symmetry": "E", "area_percent_of_strongest": null, "kinetic_energy_and_motion": "Sn 37%, Pb 34%, Te 29%"}, {"frequency_cm-1": 72, "symmetry": "A1", "area_percent_of_strongest": 100, "kinetic_energy_and_motion": "Te 48%, Pb 47%; stretches Pb–Te"}, {"frequency_cm-1": 91, "symmetry": "E", "area_percent_of_strongest": 96, "kinetic_energy_and_motion": "Te 56%, Sn 22%, Pb 21%; stretches Sn–Te and Pb–Te"}, {"frequency_cm-1": 105, "symmetry": "A1", "area_percent_of_strongest": 92, "kinetic_energy_and_motion": "Te 67%, Sn 28%; stretches Sn–Te"}, {"frequency_cm-1": 105, "symmetry": "E", "area_percent_of_strongest": 50, "kinetic_energy_and_motion": "Te 71%, Sn 20%"}, {"frequency_cm-1": 138, "symmetry": "A1", "area_percent_of_strongest": 18, "kinetic_energy_and_motion": "Sn 47%, Te 41%"}], "optical_modes_by_where_symmetry_allows_them": {"Raman and infrared": "3A1 + 3E"}, "mean_electronic_permittivity": 19.91}, "measured": ["Measured on Pb0.50Sn0.50Te (alloy, Fm-3m): electronic permittivity 39.3 (4.5e+20 carriers per cm³, 300 K, p-type, infrared reflectivity).", "Measured on Pb0.50Sn0.50Te (alloy, NaCl type, Fm-3m): electronic permittivity 35.3 (4.5e+20 carriers per cm³, 77 K, p-type, Drude fit, infrared reflectivity).", "Measured on Pb0.50Sn0.50Te (alloy): electronic permittivity 35.3 (4.5e+20 carriers per cm³, 77 K, p-type, infrared reflectivity)."], "ground_state": {"method": "r²SCAN+rVV10", "program": "dft", "energy_above_hull_meV_per_atom": 58, "magnetic_order": "none"}, "notes_on_the_results": {"notes": ["Its lines under 50 cm⁻¹ aren't counted among the strongest, in the shares or in the efficiencies. They lie close to the laser's own line, and their areas go nearly as the inverse square of an unsure frequency. As calculated, and in percent of the strongest line above 50 cm⁻¹, the area is 126 at 46 cm⁻¹.", "The line at 91 cm⁻¹ is 96% as strong as the strongest, so a small error could make them change places.", "In the vibration at 72 cm⁻¹, with the largest move of an atom taken as 0.1 Å, the first-order changes of length include +0.03 to +0.04 Å for Sn–Te (3.03 to 3.33 Å long, and changing most at 3.03) and −0.13 to +0.04 Å for Pb–Te (3.10 to 3.60 Å long, and changing most at 3.60).", "For the three strongest lines above 50 cm⁻¹, the sites with at least 15% of the kinetic energy are: Te2 (48%) and Pb (47%) in the A1 line at 72 cm⁻¹; Te1 (37%), Sn (22%), Pb (21%) and Te2 (19%) in the E line at 91 cm⁻¹; Te1 (67%) and Sn (28%) in the A1 line at 105 cm⁻¹. An element's sites are numbered in the structure's order.", "With a least direct gap of only 1.13 eV in r²SCAN+rVV10, the Raman strengths are rough, and in our test a gap of 1.2 eV gave ZnO the wrong strongest line. They grow fast as a gap narrows, so any error in the gap shows in them, and a laser of 2.33 eV that is near the real gap, or above it, gives other strengths, by resonance.", "Polar modes are given at their transverse frequencies, with only the Raman area that is scattered within about 15 cm⁻¹ of those. Their longitudinal and oblique waves scatter at other frequencies, up to 143 cm⁻¹, and are left out of the lines, the total and the shares.", "A separate calculation of its harmonic spectrum, by frozen waves, found no imaginary mode at its own wavevectors.", "The remaining notes are on the crystal's structure and ground state.", "Another structure of this formula, one from the Materials Project in space group R-3m, lies 53 meV per atom below the crystal."]}, "run_times": {"this_property": ["r²SCAN+rVV10 finite-difference Γ-point phonons with their ground state (4 atoms, 196 k-points): 21 s on 16 vCPUs (AMD EPYC).", "r²SCAN DFPT permittivity and Born charges with their ground state (4 atoms, 196 k-points, 784-point k-mesh for the density and further k-points of its own for the field's response): 97 s on 4 vCPUs (AMD EPYC).", "r²SCAN DFPT Raman tensors and χ⁽²⁾ with their ground state (4 atoms, 5×5×5 k-mesh, 14×14×14 k-mesh for the density and further k-points of its own for the field's response): 5.7 min on 16 vCPUs (AMD EPYC).", "Together these used 1.7 vCPU-hours."]}}